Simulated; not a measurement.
{"formula": "Ba2GeS4", "space_group": "Pnma", "property": "point defect", "of": {"defect": "interstitial S"}, "method": {"name": "r²SCAN+rVV10 supercell at one k-point, searched from several starting structures in PBEsol, corrected for its size, and set against HSE06's band edges", "program": "VASP 6.6.1, with our DFT code for the band edges and the permittivity, and pydefect 0.10.1 for the correction"}, "notes": ["Charges from +2 to −2 were calculated, in a supercell of 56 atoms whose images lie 11.3 Å apart. There, at one mean-value k-point, away from Γ, VASP relaxed 15 defect structures with PBEsol, and then, with r²SCAN+rVV10, the best at each charge that the defect held. A relaxation stops, often at its first step in the second functional, once it is predicted to gain under 4 meV more in the first or 8 meV in the second, and that gain is counted. One that runs out of steps may have up to 50 meV left. The size correction (after Kumagai and Oba) uses a static permittivity of 13 to 21 by axis.", "Each charge's spin was chosen at a k-point that splits degenerate levels, and in PBEsol unless another came close there, so a higher one may be the true one. Only its likeliest places were calculated, so a lower one may have been missed. Only the nearest neighbours are listed, so longer bonds may be left out.", "The remaining notes are on the crystal's structure and ground state.", "A real form can lie above another if it is made at high pressure or temperature. DFT can also misrank two forms, as r²SCAN puts rutile above anatase, and hcp Co above bcc.", "The gap in r²SCAN+rVV10 is typically 20 to 30% too narrow, by our tests."], "caution": "Some of these results are doubtful; see the notes after them.", "structure": {"cell": {"a": 8.963, "b": 6.831, "c": 12.279}, "sites": [["Ba", "4c", 0.0186, 0.25, 0.1704], ["Ba", "4c", 0.3738, 0.25, 0.9179], ["Ge", "4c", 0.2725, 0.25, 0.5754], ["S", "4c", 0.0161, 0.25, 0.9048], ["S", "4c", 0.1877, 0.25, 0.4062], ["S", "8d", 0.1743, 0.5131, 0.6471]], "relaxed_in": "r²SCAN+rVV10", "starting_structure": "a measured one from the Crystallography Open Database"}, "values": {"stable_charges": null, "transition_levels": null, "formation_energy_with_fermi_level_at_valence_band_top_eV": null, "formation_energy_with_fermi_level_in_mid_gap_eV": null}, "ground_state": {"method": "r²SCAN+rVV10", "program": "our DFT code", "energy_above_hull_meV_per_atom": 15, "magnetic_order": "none"}, "notes_on_the_results": {"notes": ["The perfect crystal gains by a distortion that a defect or a carrier set off in another calculation, so it is probably unstable at 0 K, and these numbers are for the undistorted form.", "The band edges are HSE06's, by our DFT code, 3.4 eV apart. Aligned by the mean electrostatic potential, HSE06's valence-band top lies 0.38 eV below r²SCAN+rVV10's, and its conduction-band bottom 0.23 eV above r²SCAN+rVV10's, whose gap is 2.76 eV with the supercell's settings. Unless it is said below, a deep level stays put while those edges move, so its depth changes by that edge's shift.", "The defect's levels aren't settled, since at a charge of −2 the whole cell rearranged. Started from the same rearrangement, the perfect supercell gains nothing that matters in PBEsol, so the rearrangement is the defect's own, and reaches too far for this cell.", "The study goes on without counting those runs of the defect, so none of the numbers below is settled. That leaves no calculated state at a charge of −2, though one there may be stable. It may lie far lower, so any formation energy below may be far too high, and any charge beyond those that were calculated is a guess. As the Fermi level rises through the gap, the defect's charge goes from +2 to 0. (+2/0) lies 0.89 eV above the valence-band top and 2.47 eV below the conduction-band bottom. It takes more than one electron at once (negative U), and there the charge +1 lies 0.24 eV higher.", "At a charge of 0, it has 1 S at 2.08 Å and 1 Ge at 2.23 Å, and one S atom has moved 1.0 Å away from it. At a charge of +2, it has 2 S at 2.04 to 2.12 Å, and one S atom has moved 1.3 Å off its site.", "Formation energy, not settled: 0.70 eV with the Fermi level in mid-gap (−1.08 eV at the valence-band top and 0.70 eV at the conduction-band bottom), under the conditions of growth that favour the defect most, with a chemical potential, counted from the element at 0 K, of 0.00 eV for S, in equilibrium with elemental S. Under the conditions that favour it least, it costs 0.96 eV more. Where the energy is below zero, the defect would form until it had moved the Fermi level.", "At a charge of +2 the defect can capture an electron from the conduction-band bottom, which frees 2.23 eV. Its luminescence isn't settled, since its levels aren't, so these numbers are only for information. The atoms then move, by 8.3 amu^½ Å in mass-weighted distance, and give 1.51 eV to phonons, so the emission peaks at 0.72 eV. Of that relaxation, 0.24 eV is the correction for the cell's size, mostly for the ions' polarisation beyond it. The motion and its forces are only those within the cell. By the forces that set off that motion, the phonons' mean energy is 35 meV, and so the Huang–Rhys factor is 43. That makes the band 0.54 eV wide at half its height in the cold, and 0.71 eV at 300 K. The two states' parabolas cross 0.09 eV up, which is the classical barrier to capture without light. Any error in HSE06's gap passes into these energies. This capture is at the level (+2/+1), 1.13 eV above the valence-band top and 2.23 eV below the conduction-band bottom. That isn't among the levels above, since the state at a charge of +1 misses being stable by 0.24 eV where it comes nearest. In that state, with one unpaired electron and 81% of the atoms' spin on two S, it has 1 S at 2.00 Å, and one S atom has moved 1.3 Å off its site.", "At a charge of +2 and −2 at least one starting structure didn't settle, or rearranged the whole cell, and is left out.", "These further numbers aren't settled. A state at a charge of −2 isn't counted, since the whole cell rearranged. If it is counted, then by r²SCAN+rVV10's own states, at +2, +1, 0 and −2, (0/−2) lies 0.70 eV below the conduction-band bottom.", "The remaining notes are on the crystal's structure and ground state.", "The crystal lies 15 meV per atom above another structure of this formula, one built by analogy with a form of Sr₂GeS₄, in space group P2_1/m."], "on_the_method": {"known_error": "This sort of defect wasn't checked systematically, but donors' levels deeper than 0.1 eV were 0.4 eV from measured ones on average, and anion vacancies' 0.6 eV; formation energies were 0.5 eV off for Schottky and Frenkel pairs, nearly all in halides, and a like calculation of neutral oxygen vacancies was 0.8 eV off."}}, "run_times": {"this_property": ["Our DFT code, r²SCAN single point (28 atoms, 18 k-points): 24 s on 4 vCPUs (AMD EPYC).", "Our DFT code, r²SCAN single point (28 atoms, 48 k-points): 8 s on 16 vCPUs (AMD EPYC).", "Our DFT code, r²SCAN single point with band energies, 2 runs (28 atoms, 18 k-points): 13 s (bands at 19 k-points) and 22 s (bands at 44 k-points) on 16 vCPUs (AMD EPYC).", "Our DFT code, HSE06 single point with band energies (28 atoms, 18 k-points, bands at 1 k-point): 3.6 min on 32 vCPUs (AMD EPYC).", "Our DFT code, r²SCAN single point with band energies (28 atoms, 32 k-points, bands at 4 k-points): 14 s on 16 vCPUs (AMD EPYC).", "Our DFT code, r²SCAN DFPT Γ-point phonons, permittivity and Born charges with their ground state (28 atoms, 24 k-points, further k-points of its own for the field's response): 3.8 min on 16 vCPUs (AMD EPYC).", "pydefect, finite-size charge corrections, 15 runs: 2 to 3 s each on 4 vCPUs (AMD EPYC), summing to 32 s.", "Its runs, timed or not, include those on the perfect crystal, and any on an element, but not those behind its hull of competing phases."]}}